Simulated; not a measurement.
{"formula": "Y7Ta3O18", "space_group": "P-1", "property": "elastic stiffness", "method": {"name": "r²SCAN, from the stresses under strains of about 1% with the atoms relaxed, at 0 K", "program": "dft", "known_error": "In our tests of r²SCAN on semiconductors and insulators without moments, the bulk modulus was typically 6% from the measured one (167 crystals), and the shear modulus 4%, mostly too high (57)."}, "notes": ["The constants are the independent ones, in Voigt's notation, with x along a and y in the plane of a and b.", "The first three moduli are a polycrystal's, as Hill's means of Reuss's and Voigt's bounds, and they give the sound speeds and the Debye temperature. The hydrostatic bulk modulus is a single crystal's, in the limit of zero pressure. The minimum conductivity is Cahill's estimate of what vibrations alone would carry in the same solid fully disordered, at high temperature, and isn't the crystal's.", "An elastically stable crystal can still have unstable vibrations.", "The values leave out spin–orbit coupling.", "The remaining notes are on the crystal's structure and ground state.", "In a wide-gap oxide of Ti, V, Nb, Ta, Mo or W, the gap in r²SCAN is typically 0 to 15% below the measured edge of absorption, by our tests."], "values": {"bulk_modulus_GPa": 171, "shear_modulus_GPa": 87.8, "young_modulus_GPa": 225, "poisson_ratio": 0.28, "elastically_stable": true, "elastic_constants_GPa": {"C11": 275, "C12": 102, "C13": 121, "C22": 263, "C23": 127, "C33": 325, "C44": 99.5, "C55": 95.0, "C66": 85.8, "C14": -2.3, "C15": -3.7, "C16": 28.4, "C24": -7.5, "C25": -6.2, "C26": 15.4, "C34": -8.6, "C35": -4.1, "C36": -18.2, "C45": -14.2, "C46": -6.0, "C56": -1.3}, "density_g_per_cm3": 6.76, "hydrostatic_bulk_modulus_GPa": 168, "bulk_modulus_bounds_GPa": [168, 174], "shear_modulus_bounds_GPa": [85.2, 90.3], "universal_anisotropy_index": 0.32, "bulk_over_shear_modulus": 1.95, "young_moduli_along_x_y_z_GPa": [206, 197, 228], "linear_compressibilities_along_x_y_z_per_TPa": [2.31, 2.38, 1.25], "longitudinal_sound_speed_km_per_s": 6.53, "transverse_sound_speed_km_per_s": 3.6, "mean_sound_speed_km_per_s": 4.02, "debye_temperature_K": 512, "minimum_lattice_thermal_conductivity_W_per_m_K": 1.4}, "structure": {"cell": {"a": 6.388, "b": 6.382, "c": 18.588, "alpha": 89.93, "beta": 90.02, "gamma": 70.53}, "sites": [["Y", "1a", 0, 0, 0], ["Y", "1g", 0, 0.5, 0.5], ["Y", "2i", -0.0052, 0.0098, 0.3945], ["Y", "2i", -0.0179, 0.017, 0.8012], ["Y", "2i", 0.0316, 0.5038, 0.3015], ["Y", "2i", 0.0347, 0.5016, 0.899], ["Y", "2i", 0.5005, 0.9641, 0.0996], ["Y", "2i", 0.4966, 0.9685, 0.7002], ["Ta", "1e", 0.5, 0.5, 0], ["Ta", "1f", 0.5, 0, 0.5], ["Ta", "2i", 0.4977, 0.5009, 0.4113], ["Ta", "2i", 0.5017, 0.4967, 0.2039], ["O", "2i", 0.1305, 0.1296, 0.0992], ["O", "2i", 0.1301, 0.1282, 0.7052], ["O", "2i", 0.1398, 0.138, 0.3019], ["O", "2i", 0.1362, 0.1375, 0.899], ["O", "2i", 0.1567, 0.623, 0.4061], ["O", "2i", 0.1708, 0.1119, 0.4907], ["O", "2i", 0.1751, 0.5735, 0.1905], ["O", "2i", 0.178, 0.5706, 0.013], ["O", "2i", 0.1797, 0.5715, 0.7854], ["O", "2i", 0.1762, 0.5826, 0.606], ["O", "2i", 0.4037, 0.3695, 0.4987], ["O", "2i", 0.4, 0.8565, 0.5922], ["O", "2i", 0.4185, 0.8254, 0.2121], ["O", "2i", 0.4251, 0.8234, 0.9877], ["O", "2i", 0.4436, 0.8158, 0.8126], ["O", "2i", 0.4349, 0.4369, 0.8987], ["O", "2i", 0.4499, 0.8258, 0.3956], ["O", "2i", 0.4436, 0.4387, 0.3064]], "relaxed_in": "r²SCAN", "starting_structure": "a calculated one from the Materials Project"}, "ground_state": {"method": "r²SCAN", "program": "dft", "energy_above_hull_meV_per_atom": 30, "magnetic_order": "none"}, "run_times": {"this_property": ["r²SCAN relaxation in a fixed cell for the elastic constants, 13 runs (56 atoms, 32 k-points): from 35 s (3 steps) to 3.4 min (7 steps) on 16 vCPUs, summing to 21 min."]}}